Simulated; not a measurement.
{"formula": "PbHgCl4", "space_group": "C2/c", "property": "Bader charges", "method": {"name": "r²SCAN+rVV10, with Bader's analysis of the density", "program": "our DFT code", "known_error": "In our tests on over 100 crystals, our DFT code's and VASP's mean charges of an element differed by 0.01 e in the median, and by about 0.3 e at most, in perchlorates, where our DFT code's match a calculation with all the electrons."}, "notes": ["A Bader charge is not an oxidation state: in a salt it's usually smaller, and in an alloy it also counts how the atoms share the space.", "Our own script averages the atoms' charges, and gives any maximum of the density on a bond between two like atoms of a non-metal or metalloid to those atoms.", "The values leave out spin–orbit coupling.", "The remaining notes are on the crystal's structure and ground state.", "Without spin–orbit coupling, the gap in r²SCAN+rVV10 of a halide of Tl or Pb is typically about 10% too narrow.", "With spin–orbit coupling a gap in r²SCAN+rVV10 is usually too narrow, so it needn't be nearer the real one than the gap without."], "caution": "The crystal's structure or ground state is in some doubt; see the notes after the results.", "structure": {"cell": {"a": 9.288, "b": 14.302, "c": 6.691, "beta": 132.94}, "sites": [["Pb", "4e", 0, 0.1391, 0.25], ["Hg", "4e", 0, 0.5982, 0.25], ["Cl", "8f", 0.1672, 0.2869, 0.6555], ["Cl", "8f", 0.2309, 0.0364, 0.7875]], "relaxed_in": "r²SCAN+rVV10", "starting_structure": "a calculated one from the Alexandria database"}, "values": {"mean_charges_e": {"Pb": 1.38, "Hg": 0.95, "Cl": -0.58}, "mean_basin_volumes_Å3": {"Pb": 23.0, "Hg": 21.5, "Cl": 29.2}}, "ground_state": {"method": "r²SCAN+rVV10", "program": "our DFT code", "energy_above_hull_meV_per_atom": 27, "magnetic_order": "none"}, "notes_on_the_results": {"notes": ["The remaining notes are on the crystal's structure and ground state.", "The crystal's strongest bonds, judged by their lengths, formed layers before its relaxation, and now form a three-dimensional network."]}, "run_times": {"this_property": ["Our DFT code, r²SCAN+rVV10 single point with Bader charges (12 atoms, 128 k-points): 11 s on 16 vCPUs (Intel Xeon)."]}}